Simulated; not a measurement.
{"formula": "Sr3Mg2Zn7", "space_group": "R-3m", "property": "plasma frequency and Fermi velocity", "method": {"name": "r²SCAN", "program": "The DFT code and BoltzTraP2 26.3.1", "known_error": "In our tests on 28 metals, its plasma frequencies missed the measured ones by 13% in the median and were mostly too high, most of all in the magnets Fe and FeSn, at 1.7 and 2.6 times the measured."}, "notes": ["BoltzTraP2 interpolated the bands from 663 irreducible k-points. The sums over the Fermi surface are at 300 K, without spin–orbit coupling. The plasma frequency is Drude's, unscreened. All electrons are taken to have one mean free path λ, which isn't calculated. Correlations that make electrons heavier are left out."], "structure": {"cell": {"a": 5.796, "c": 26.853}, "sites": [["Sr", "3a", 0, 0, 0], ["Sr", "6c", 0, 0, 0.1412], ["Mg", "6c", 0, 0, 0.3327], ["Zn", "3b", 0, 0, 0.5], ["Zn", "18h", 0.1676, 0.8324, 0.2491]], "relaxed_in": "r²SCAN", "starting_structure": "a calculated one from the Alexandria database"}, "values": {"plasma_frequency_eV": 4.53, "rms_fermi_velocity_1e5_m_per_s": 6.33, "resistivity_times_mean_free_path_1e-16_ohm_m2": 16.1, "lowest_plasma_frequency_eV": 3.75, "highest_plasma_frequency_eV": 4.88, "resistivity_times_mean_free_path_along_best_axis_1e-16_ohm_m2": 14.6, "resistivity_times_mean_free_path_along_worst_axis_1e-16_ohm_m2": 20.4}, "ground_state": {"method": "r²SCAN", "program": "dft", "energy_above_hull_meV_per_atom": 43, "magnetic_order": "none"}, "notes_on_the_results": {"notes": ["The plasma frequency is 4.88 eV in the ab plane and 3.75 along c, with a root mean square of 4.53. On their own k-mesh, these sums have 0.43 states per eV and atom at the Fermi level.", "The resistivity times λ is 14.6 × 10⁻¹⁶ Ω m² in the ab plane and 20.4 along c, with a harmonic mean of 16.1."]}, "run_times": {"this_property": ["r²SCAN single point with band energies (12 atoms, 196 k-points, bands at 40 k-points): 24 s on 4 vCPUs (AMD EPYC).", "r²SCAN single point with band energies, 6 runs (12 atoms, 196 k-points): from 13 s (bands at 98 k-points) to 31 s (bands at 320 k-points) on 16 vCPUs (AMD EPYC), summing to 2.2 min.", "BoltzTraP2, band interpolation and Boltzmann transport, 4 runs (12 atoms, 7 bands): from 5 s (40 irreducible k-points) to 11 s (663 irreducible k-points) on 4 vCPUs, summing to 30 s.", "Together these used 40 vCPU-minutes."]}}